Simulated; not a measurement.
{"material": "amorphous Si₅₉Ge₂₄Al₁₇ oxide", "family": "silicate glasses and oxynitrides", "design": {"base": "Si", "second": "Al", "second_percent": 17, "third": "Ge", "third_percent": 24, "fourth": null, "fourth_percent": 0, "nitrogen": 0}, "nominal_atomic_percent": {"Al": 5.83, "Ge": 8.23, "O": 65.69, "Si": 20.24}, "method": "One cell of this glass, which learned potentials quenched from the melt and DFT then relaxed. One cell's values scatter about the glass's. Springs kept the hot anions from pairing. So fast a quench leaves more disorder than a real glass has, and the composition may really crystallise or unmix. VASP then calculated the cells in r²SCAN+rVV10 at one k-point, without spin. A cell counts as relaxed if no force is over 0.15 eV/Å. A learned potential proposes how the ions follow a strain or a field, and directions in which it slides are pinned. That can leave one cell's modulus a fifth too high. The moduli are Voigt's averages, an upper bound. Neighbours are counted within 1.32 times the cation's usual distance to its three nearest anions, and their means are over the cations. The mean bond length averages each kind of bond's median. The formation energy is from the elements' crystals and molecules, whose runs had their own cutoff and k-meshes, with no correction. The electrons' responses are plain r²SCAN's. The spectrum is of independent electrons on a finer mesh, with the empty bands raised by HSE06's shift. Tauc's line is fitted where α is 30,000 to 100,000 per cm, and no gap is given where it ends well below the cells' lowest transitions. The index is at 633 nm, from ε∞ in a finite field, with that spectrum's dispersion.", "check_against_measurements": {"summary": "Against measurements on dense films and bulk glasses of oxides and oxynitrides, this method's mean error, and its root-mean-square error in a change, were: density 1% low and 5% (45 cases); Young's modulus 18% low and 21% (29 cases); index 1% high and 3% (34 cases); dielectric constant κ 3% low and 37% (76 cases); Tauc gap 13% low and 23% (31 cases, and 1 with no value). Over amorphous materials of all sorts, they were 1% high and 2% for 50 bond lengths, and 1% high and 13% for 53 coordination numbers. No formation energy or thermal conductivity was compared.", "properties": {"density": {"bar": "met", "least_change_taken_as_resolved": "12%"}, "Young's modulus": {"bar": "missed, with an error in a change of 21% (23% among films), against a bar of 11% and 64% for predicting no change", "least_change_taken_as_resolved": "26%"}, "refractive index": {"bar": "missed, with an error in a change of 4.1% among films, against a bar of 3.5% and 19% for predicting no change", "least_change_taken_as_resolved": "7%"}, "dielectric constant κ": {"bar": "missed, with an error in a change of 37% (45% among films), against a bar of 15% and 90% for predicting no change", "least_change_taken_as_resolved": "57%"}, "Tauc gap": {"bar": "missed, with an error in a change of 23%, against a bar of 9% and 39% for predicting no change", "least_change_taken_as_resolved": "26%"}, "mean bond length": {"bar": "missed, with an error in a change of 2.7% among films, against a bar of 2% and 22% for predicting no change", "least_change_taken_as_resolved": "4%"}, "mean coordination number": {"bar": "missed, with an error in a change of 13% (15% among films), against a bar of 10% and 69% for predicting no change", "least_change_taken_as_resolved": "17%"}}}, "atoms_in_the_cell": {"Al": 4, "Ge": 9, "O": 64, "Si": 20}, "density_g_per_cm3": 2.599, "youngs_modulus_gpa": 59.873, "mean_coordination": 4.03, "mean_bond_length_angstrom": 1.669, "formation_energy_ev_per_atom": -2.609, "bulk_modulus_gpa": 35.757, "shear_modulus_gpa": 24.519, "failures": [], "structure_from_the_learned_potential": {"cubic_cell_side_angstrom": 11.44, "positions_angstrom": {"Al": [[10.415, 10.937, 6.191], [2.504, 7.313, 5.161], [10.398, 2.926, 1.96], [3.18, 10.583, 4.893]], "Ge": [[0.116, 10.112, 3.961], [1.702, 10.806, 7.679], [8.779, 7.199, 8.027], [0.669, 7.749, 7.996], [4.807, 9.027, 6.882], [10.613, 4.278, 10.656], [6.056, 10.701, 3.329], [7.607, 10.263, 7.295], [6.591, 6.483, 6.155]], "O": [[5.055, 1.934, 0.74], [0.897, 4.146, 10.266], [4.47, 9.624, 8.476], [5.971, 1.513, 8.982], [2.836, 11.268, 6.459], [10.8, 9.658, 2.467], [10.417, 0.081, 4.396], [5.812, 5.059, 5.671], [9.548, 1.444, 2.296], [3.345, 8.823, 10.657], [8.427, 4.42, 5.062], [4.58, 3.503, 10.147], [6.999, 0.497, 11.202], [5.545, 10.969, 1.695], [4.329, 5.341, 3.087], [7.713, 11.307, 3.567], [7.356, 7.248, 4.817], [0.116, 11.432, 7.41], [0.652, 2.839, 1.605], [4.148, 3.32, 4.976], [2.38, 11.029, 9.292], [8.759, 11.254, 6.535], [5.476, 4.617, 0.877], [6.556, 2.584, 5.796], [2.629, 6.261, 10.752], [10.061, 6.514, 4.664], [9.729, 3.677, 0.495], [11.175, 6.202, 10.745], [8.75, 2.936, 7.187], [3.561, 8.804, 5.555], [6.137, 10.058, 6.362], [4.692, 11.158, 4.276], [11.089, 9.424, 5.505], [10.984, 7.066, 2.194], [1.305, 6.226, 8.577], [3.059, 3.583, 0.922], [9.899, 8.441, 0.327], [2.216, 3.858, 3.491], [3.127, 5.73, 5.318], [10.264, 4.156, 3.181], [8.553, 1.751, 9.487], [1.741, 7.412, 3.623], [11.027, 4.694, 5.793], [1.013, 7.108, 6.177], [5.429, 7.412, 7.079], [1.414, 5.438, 1.675], [9.676, 4.216, 9.204], [7.024, 3.85, 9.043], [6.559, 6.537, 2.358], [1.815, 7.934, 1.104], [6.144, 8.958, 3.339], [4.532, 11.145, 10.736], [7.42, 10.756, 8.946], [8.589, 8.158, 2.633], [8.93, 7.131, 9.744], [10.45, 6.941, 7.365], [8.389, 8.703, 7.349], [4.816, 3.453, 7.577], [8.851, 1.935, 4.762], [4.371, 7.07, 1.035], [1.76, 9.016, 7.656], [11.229, 8.441, 9.415], [1.781, 10.491, 3.849], [7.797, 5.98, 7.344]], "Si": [[3.095, 7.571, 0.186], [9.053, 0.793, 3.656], [5.172, 5.888, 1.838], [7.167, 7.727, 3.274], [5.305, 3.576, 6.045], [7.268, 0.763, 9.645], [5.501, 0.421, 0.387], [9.899, 4.84, 4.528], [5.574, 3.091, 8.953], [8.12, 2.958, 5.712], [1.814, 3.868, 1.923], [1.156, 6.934, 2.218], [3.444, 4.593, 4.237], [3.673, 10.164, 9.793], [11.059, 6.311, 5.924], [4.534, 3.404, 0.331], [8.489, 3.197, 8.743], [10.3, 7.635, 10.461], [1.298, 5.714, 10.094], [10.029, 8.329, 1.956]]}}, "structure_relaxed_by_dft": {"cubic_cell_side_angstrom": 11.447, "positions_angstrom": {"Al": [[10.427, 10.938, 6.2], [2.503, 7.318, 5.155], [10.395, 2.936, 1.958], [3.194, 10.582, 4.899]], "Ge": [[0.114, 10.108, 3.973], [1.728, 10.808, 7.691], [8.78, 7.201, 8.032], [0.668, 7.761, 7.985], [4.808, 9.034, 6.889], [10.618, 4.296, 10.66], [6.071, 10.706, 3.343], [7.613, 10.277, 7.299], [6.595, 6.479, 6.157]], "O": [[5.055, 1.931, 0.744], [0.893, 4.147, 10.263], [4.493, 9.609, 8.494], [5.971, 1.526, 8.991], [2.88, 11.25, 6.476], [10.801, 9.651, 2.481], [10.432, 0.079, 4.404], [5.801, 5.06, 5.676], [9.552, 1.457, 2.31], [3.367, 8.823, 10.679], [8.418, 4.43, 5.048], [4.572, 3.51, 10.159], [7.016, 0.518, 11.209], [5.586, 10.981, 1.703], [4.321, 5.337, 3.094], [7.728, 11.313, 3.59], [7.37, 7.242, 4.82], [0.134, 11.415, 7.409], [0.641, 2.837, 1.607], [4.145, 3.315, 4.973], [2.401, 11.024, 9.308], [8.774, 11.263, 6.539], [5.481, 4.608, 0.89], [6.558, 2.588, 5.795], [2.635, 6.257, 10.756], [10.058, 6.532, 4.652], [9.729, 3.695, 0.495], [11.188, 6.213, 10.746], [8.747, 2.977, 7.188], [3.57, 8.798, 5.548], [6.14, 10.07, 6.363], [4.698, 11.167, 4.274], [11.078, 9.415, 5.514], [10.981, 7.058, 2.185], [1.309, 6.239, 8.574], [3.059, 3.586, 0.933], [9.912, 8.452, 0.328], [2.203, 3.859, 3.495], [3.118, 5.731, 5.323], [10.263, 4.17, 3.172], [8.553, 1.781, 9.482], [1.73, 7.403, 3.62], [11.025, 4.705, 5.783], [1.01, 7.117, 6.167], [5.442, 7.419, 7.084], [1.407, 5.433, 1.669], [9.663, 4.255, 9.217], [7.008, 3.874, 9.043], [6.555, 6.535, 2.374], [1.806, 7.928, 1.092], [6.155, 8.964, 3.358], [4.562, 11.138, 10.75], [7.427, 10.781, 8.95], [8.586, 8.158, 2.624], [8.943, 7.137, 9.752], [10.45, 6.954, 7.358], [8.394, 8.713, 7.357], [4.808, 3.449, 7.578], [8.869, 1.936, 4.784], [4.363, 7.061, 1.051], [1.791, 9.011, 7.666], [11.238, 8.451, 9.409], [1.783, 10.487, 3.873], [7.808, 5.974, 7.342]], "Si": [[3.097, 7.567, 0.185], [9.069, 0.798, 3.673], [5.173, 5.883, 1.847], [7.172, 7.726, 3.281], [5.301, 3.572, 6.046], [7.276, 0.782, 9.648], [5.52, 0.422, 0.391], [9.895, 4.852, 4.522], [5.563, 3.103, 8.959], [8.122, 2.97, 5.712], [1.806, 3.865, 1.924], [1.147, 6.931, 2.211], [3.435, 4.59, 4.243], [3.694, 10.161, 9.809], [11.058, 6.328, 5.915], [4.532, 3.402, 0.336], [8.48, 3.233, 8.745], [10.314, 7.652, 10.464], [1.306, 5.713, 10.085], [10.029, 8.327, 1.955]]}}, "run_times": ["melt and quench on the learned potential PET-MAD-S 1.6 (with VASP's single points, to correct its pressure), 6 runs (97 to 99 atoms): 3,334 to 6,140 s each on 4 vCPUs (Intel Xeon).", "r²SCAN+rVV10 relaxation in VASP, 6 runs (97 to 99 atoms): 434 to 1,118 s each on 16 vCPUs (AMD EPYC, Intel Xeon).", "r²SCAN response to a field in VASP, 4 runs (99 atoms): 1,416 to 2,060 s each on 16 vCPUs (AMD EPYC, Intel Xeon).", "r²SCAN response to a field in VASP (again, by damped steps, as the Born charges had missed their sum rule), 4 runs (99 atoms): 1,408 to 2,611 s each on 16 vCPUs (AMD EPYC, Intel Xeon).", "r²SCAN+rVV10 force constants in VASP, 4 runs (99 atoms): 953 to 1,674 s each on 16 vCPUs (AMD EPYC, Intel Xeon).", "r²SCAN+rVV10 elastic constants in VASP, 6 runs (97 to 99 atoms): 1,324 to 3,629 s each on 16 vCPUs (AMD EPYC, Intel Xeon).", "HSE06 levels in VASP, 4 runs (99 atoms): 147 to 240 s each on 16 vCPUs (AMD EPYC, Intel Xeon).", "r²SCAN optical spectrum in VASP, 4 runs (99 atoms): 537 to 748 s each on 16 vCPUs (AMD EPYC, Intel Xeon)."]}